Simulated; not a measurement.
{"property": "adsorption energy", "adsorbate": "Al(NMe2)3", "adsorbate_name": "tris(dimethylamido)aluminium", "adsorbate_formula": "C6H18AlN3", "surface": "Ir(111), with a quarter layer of O in fcc hollows (2×2)", "series": ["Adsorption of compounds of Al on Ir(111), with a quarter layer of O in fcc hollows (2×2), changing the ligands"], "definition": "The energy of the slab with one adsorbate, less those of the relaxed clean slab and the free adsorbate, so that a negative one means binding. It has no zero-point, thermal or spin–orbit term.", "method": "Plane-wave PAW DFT, with a dipole correction and Gaussian smearing of 0.2 eV, extrapolated to none. r²SCAN+rVV10 relaxed the slabs at a cutoff of 570 eV with a shifted 2×2 mesh, and their energies are single points with a shifted 3×3 mesh. rev-vdW-DF2 and vdW-DF2 each relaxed the lowest structure and its references again, with no search of its own (so a looser form may be lower in it) and with the slab scaled to its own lattice, at 510 eV (570 for vdW-DF2). The free adsorbate is in a box, at Γ with 0.01 eV of smearing, relaxed from a conformer that the learned potential OrbMol chose. The DFT code's cutoffs are the middle of a smooth edge, and its single points have its search for lower electronic states. The slab's runs have no spin.", "slab": "The slab was cut from the bulk crystal, with 4 atomic layers. The lowest 2 are held at the bulk's places. Its cell has 64 Ir and 4 O, and one adsorbate on one side, which is 0.98 per nm².", "search": "The learned potential PET-MAD with D3 and another learned potential proposed poses from 240 starts and 48 further moves. DFT took a few steps in 10 trials, and went on to relax 3. The search was for the whole molecule, and didn't look for its reactions, whose products may lie much lower. Starts were put in contact, so a barrier may lie between the gas and a structure here.", "known_errors": "This sort of face wasn't checked against measurements. On others r²SCAN+rVV10 mostly bound small adsorbates too strongly, with mean errors of 23% for atoms, radicals and CO on bare metals, 31% for other molecules there and 41% on bare conducting compounds. Against the RPA on its own structures, on Cu, Ru, Mo and TiN, r²SCAN+rVV10 bound molecules more strongly by 0.42 eV on average (44%, in 38 cases), and atoms and radicals by 0.45 eV (12%, in 17). rev-vdW-DF2 did so by 21% and 13%. In 70 random cases, two searches that were at least as thorough as this one differed by over 0.05 eV in five (by up to 1.2 eV, or about 50%), and in a sixth only one of them found a minimum with the molecule whole. So a lower structure is missed in a few per cent or more. In 25 cases, 1.3 to 2 times the area moved the energy by 0.02 eV on average (1%), and 0.19 at most. On ten metallic faces two more held layers moved CO's and O's energies by 0.06 eV on average (2%), and by 0.13 at most. ", "notes": ["The energies count from a single molecule, but its vapour can be largely dimers or larger clusters, from which it would bind less strongly."], "adsorption_energy_eV": {"r²SCAN+rVV10": -3.55, "rev-vdW-DF2": -3.07, "vdW-DF2": -2.21}, "agreement": "The 3 functionals agree on the sign. They span 1.34 eV, or 38% of r²SCAN+rVV10's value.", "log10_of_the_desorption_rate_per_s": {"about": "Only an estimate, which takes the binding energy for the barrier. Its prefactor of 1e16 per second is assumed, and could be off by two or three powers of ten. Each 0.1 eV of error in the energy is about another, and r²SCAN+rVV10 mostly binds too strongly, so the true rate is probably higher, and may lie outside the range. A reaction may come first.", "150 °C": {"r²SCAN+rVV10": -26, "range_over_the_functionals": [-26, -10]}, "300 °C": {"r²SCAN+rVV10": -15, "range_over_the_functionals": [-15, -3]}}, "in_r²SCAN+rVV10": {"geometry": {"about": "A bond here is a distance within 0.4 Å of the sum of two covalent radii, or 0.3 Å with H.", "binding": "Its Al is bonded to 1 O of the surface; 3 of its H are each bonded to 1 Ir of the surface.", "bonds_to_the_surface": {"adsorbate Al (which had bonds to 3 N) to surface O (which had bonds to 3 Ir)": {"ang": [1.79], "bond_index_ICOBI": [0.53]}, "adsorbate H (which had bonds to 1 C) to surface Ir": {"ang": [1.82, 1.83, 1.83], "bond_index_ICOBI": [0.18, 0.18, 0.18]}}, "height_of_its_lowest_C_over_the_outermost_O_ang": 1.68, "its_most_changed_bonds_free_and_adsorbed_ang": {"C–H": [[1.1, 1.234], [1.1, 1.234], [1.1, 1.233], [1.1, 1.095]], "Al–N": [[1.777, 1.853], [1.777, 1.853], [1.777, 1.853]], "C–N": [[1.447, 1.384], [1.447, 1.384], [1.447, 1.384], [1.447, 1.456]]}, "angles_free_and_adsorbed_deg": {"at its bonded Al": [[120.0, 120.0, 120.0], [114.5, 114.5, 114.5]]}, "largest_move_in_the_slab_but_for_H_ang": {"O": 0.1}, "shortest_distance_to_its_periodic_images_ang": 4.31}, "parts_of_the_energy_eV": {"straining_the_slab": 0.29, "straining_the_adsorbate": 1.67, "between_its_periodic_images_without_the_slab": -0.03, "joining_the_two_in_those_shapes": -5.48}, "rVV10's_term_within_the_whole_eV": -1.1, "bader_charges_e": {"net_on_the_adsorbate's_atoms": 0.95, "at_its_closest_bonds_before_and_after": {"adsorbate Al (which had bonds to 3 N)": [2.46, 2.53], "surface O (which had bonds to 3 Ir)": [-0.83, -1.21], "adsorbate H (which had bonds to 1 C)": [-0.02, -0.05], "surface Ir": [-0.06, -0.04]}}, "dipole_of_the_free_adsorbate_debye": 0.0, "work_function_clean_and_covered_eV": [5.76, 4.0], "d_band_centre_of_the_clean_site_from_the_fermi_level_eV": {"Ir": -2.27}, "other_relaxed_structures": [{"binding": "Its Al is bonded to 1 O of the surface; 2 of its N are each bonded to 1 Ir of the surface. Within the slab 2 Ir–O bonds opened.", "closest_bonds": ["adsorbate Al (which had bonds to 3 N) to surface O (which had bonds to 3 Ir), 1.73 Å", "adsorbate N (which had bonds to 2 C and 1 Al) to surface Ir (which had 1 O among its neighbours), 2.18 Å"], "energy_from_the_same_zero_eV": -3.44}], "structure": {"about": "In Å, from the slab's nearest atom, with z along the outward normal.", "cell_ang": [[10.844, 0.0, 0.0], [-5.422, 9.391, 0.0], [0.0, 0.0, 32.0]], "adsorbate": ["Al 0.00 0.00 1.79", "C -2.27 -1.64 1.64", "N -1.73 -0.51 2.23", "C -2.72 0.46 2.67", "H -2.67 -1.41 0.50", "H -1.57 -2.46 1.48", "H -3.21 -1.99 2.08", "H -2.25 1.25 3.24", "H -3.48 -0.03 3.30", "H -3.25 0.91 1.81", "C -0.29 2.79 1.64", "N 0.41 1.75 2.23", "C 1.75 2.13 2.67", "H 0.11 3.02 0.50", "H -0.12 3.78 2.08", "H -1.35 2.59 1.48", "H 1.70 3.03 3.31", "H 2.20 1.32 3.25", "H 2.40 2.37 1.82", "C 2.55 -1.14 1.64", "N 1.30 -1.24 2.23", "C 0.96 -2.58 2.67", "H 2.91 -0.13 1.48", "H 2.55 -1.60 0.50", "H 3.32 -1.79 2.08", "H 0.04 -2.57 3.24", "H 1.76 -3.00 3.30", "H 0.83 -3.26 1.81"], "nearest_atoms_of_the_slab": ["O 0.00 0.00 0.00", "Ir -2.70 -1.56 -1.32", "Ir 0.00 3.12 -1.32", "Ir 2.70 -1.56 -1.33", "O -2.71 4.69 -0.05", "O -2.71 -4.69 -0.05", "O 5.42 0.00 -0.05", "Ir -2.73 3.08 -1.30", "Ir 4.03 0.82 -1.30", "Ir -1.31 -3.91 -1.30", "Ir 0.00 -1.64 -1.35", "Ir 1.42 0.82 -1.35", "Ir -1.42 0.82 -1.35", "Ir -4.04 0.82 -1.30", "Ir 1.31 -3.91 -1.29", "Ir 2.73 3.09 -1.30", "Ir -5.43 -1.62 -1.29", "Ir 1.30 5.51 -1.29", "Ir 4.11 -3.89 -1.29"]}}, "as_the_other_functionals_relaxed_it": {"rev-vdW-DF2": {"lattice_longer_by_percent": 0.6, "bond_from_its_Al_to_O_ang": 1.8}, "vdW-DF2": {"lattice_longer_by_percent": 4.0, "binding": "Its Al is bonded to 1 O of the surface.", "bond_from_its_Al_to_O_ang": 1.85}}, "orbital_levels_from_the_vacuum_eV": {"about": "An empty level within 1.2 eV of the vacuum is left out.", "r²SCAN+rVV10": {"free_adsorbate": {"highest_filled": -4.85}}}, "runs_below": "They are those on the slab with its adsorbate, and any that ran out of memory. The references' had like inputs, and are left out with their warnings. The first steps were stopped after six on purpose, which the DFT code can call a failure.", "run_times": ["run in the DFT code that needed more memory: 45 s on 8 vCPUs (AMD EPYC).", "relaxations with a learned potential, and not DFT (96 atoms): 41 s on one shared H100.", "search for poses with the learned potential PET-MAD-S 1.6.0 and D3 (96 atoms): 1,491 s on 16 vCPUs (AMD EPYC).", "r²SCAN+rVV10 first steps from several poses in the DFT code, 3 runs (96 atoms): 989 to 1,268 s each on 8 vCPUs (AMD EPYC, Intel Xeon).", "r²SCAN+rVV10 relaxation, 3 runs (96 atoms): 371 to 783 s each on 8 vCPUs (AMD EPYC, Intel Xeon).", "r²SCAN+rVV10 single point, 2 runs (96 atoms): 374 to 585 s each on 16 vCPUs (AMD EPYC, Intel Xeon).", "rev-vdW-DF2 relaxation (96 atoms): 532 s on 8 vCPUs (Intel Xeon).", "rev-vdW-DF2 single point (96 atoms): 72 s on 16 vCPUs (AMD EPYC).", "vdW-DF2 relaxation (96 atoms): 854 s on 8 vCPUs (Intel Xeon).", "vdW-DF2 single point (96 atoms): 288 s on 16 vCPUs (Intel Xeon)."]}